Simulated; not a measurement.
{"formula": "CaFeF4", "space_group": "C2/c", "property": "orbital make-up of the electronic states", "method": {"name": "r²SCAN+U (U = 2.5 eV on Fe), with Löwdin's projections of the states", "program": "our DFT code", "known_error": "In our tests on eleven compounds of Cr to Ni, VASP's U, which acts on other orbitals than our DFT code's, gave the d states 1 to 9 points more of the valence edge, in one made the lowest empty state another band's, and moved the d states' centre up by up to 0.4 eV and the anion's p down by up to 0.6 in the five where those were compared, while another choice of orbitals often changes a share by 10 to 60% of itself."}, "notes": ["Our DFT code projects the states on free atoms' orbitals, made orthogonal by Löwdin's method, and our own script averages over energy, so counts and shares are approximate.", "A shell's centre is the mean energy of the middle 80% of its filled states, over all its element's atoms, and its marks are the means around their 10% and 90% points. Its count includes its share of the bonds, so a formally empty shell has one too.", "What a shell has below the lowest energy that is counted, as in the 2s bands of N, O and F, is left out, so its count can be short.", "Energies are from the valence-band top, and states are counted down to −12 eV. A shell may have gaps between its marks, so its centre is a mean and needn't be a level. Weight in a distant band can pull a mark far out, and the centre too.", "The U lowers the filled states of the shell that it acts on and raises the empty ones, so these figures depend on its size.", "The shares of the highest filled and the lowest empty state are means over any states that are degenerate with them. Those within 0.3 eV can differ, since a flatter band nearby can outweigh that state.", "The rest of the states lies in shells that aren't named, such as most elements' outer s, or in no orbital, as between the atoms. Most metals' empty p shells aren't projected on, so their neighbours' counts and shares take in part of that weight.", "The empty d shell of Ca is projected on for the shares, and not for the counts.", "The d shell of Ca is wide enough to take in part of the neighbours' states, so its weight in the filled states can be too high.", "The remaining notes are on the crystal's structure and ground state.", "In our tests on five chlorides and bromides, the gap in r²SCAN with a U was up to 1.5 eV too narrow. We have tested no fluoride, whose gap may be several eV too narrow.", "r²SCAN+U can choose the wrong magnetic order, or give one to a crystal that really has none."], "caution": "The crystal's structure or ground state is in some doubt; see the notes after the results.", "values": {"filled_shells": {"Fe 3d": {"electrons_per_atom": 6.1, "centre_eV": -3.38, "lower_mark_eV": -6.5, "upper_mark_eV": -0.4}, "F 2p": {"electrons_per_atom": 5.8, "centre_eV": -5.03, "lower_mark_eV": -6.5, "upper_mark_eV": -3.6}}, "shares_within_0.3_eV_of_the_valence_band_top_percent": {"Fe 3d": 93, "F 2p": 6}, "shares_within_0.3_eV_of_the_conduction_band_bottom_percent": {"Fe 3d": 93, "F 2p": 3, "the rest": 4}, "shares_of_the_highest_filled_state_percent": {"Fe 3d": 92, "F 2p": 7}, "shares_of_the_lowest_empty_state_percent": {"Fe 3d": 71, "F 2p": 2, "the rest": 27}, "other_spins_edge_below_the_valence_band_top_eV": 1.83, "other_spins_edge_above_the_conduction_band_bottom_eV": 0.13, "top_and_bottom_have_opposite_spins": false}, "structure": {"cell": {"a": 7.111, "b": 10.948, "c": 5.28, "beta": 131.45}, "sites": [["Ca", "4e", 0, 0.1332, 0.25], ["Fe", "4e", 0, 0.5966, 0.25], ["F", "8f", 0.1552, 0.2866, 0.6422], ["F", "8f", 0.2468, 0.4721, 0.2341]], "relaxed_in": "r²SCAN+U (U = 2.5 eV on Fe)", "starting_structure": "a calculated one from the Alexandria database"}, "ground_state": {"method": "r²SCAN+U", "program": "our DFT code", "energy_above_hull_meV_per_atom": 24, "magnetic_order": "ferromagnetic", "kind_of_order_is_decided_in_this_method": false}, "notes_on_the_results": {"notes": ["The remaining notes are on the crystal's structure and ground state.", "The magnetic order is undecided, since the lowest states are too close to rank with confidence.", "The electrons with a U may settle in several states, and this is the lowest that a search found in this cell."]}, "run_times": {"this_property": ["Our DFT code, r²SCAN+U single point with density of states, 2 runs (12 atoms, 6×6×6 k-mesh, 12×12×12 k-mesh for the density of states, spin-polarised): 58 s each on 16 vCPUs (AMD EPYC).", "Of these, the runs added for the analysis of the shells (methods run: r²SCAN+U) used 15 vCPU-minutes.", "Of these, the runs added for the analysis of the band edges (methods run: r²SCAN+U) used 15 vCPU-minutes.", "A calculation may also rest on runs that weren't added for it."]}}